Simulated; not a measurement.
{"material": "AlN with Mg on 25% of the cation sites and Hf on 25% of the cation sites, stress-free", "series": ["AlN with 12 Mg on cation sites and 12 X on cation sites, in a cell of 48 formula units, stress-free: the element X changes", "AlN with n Mg on cation sites and n Hf on cation sites, in a cell of 48 formula units, stress-free: the number n changes", "AlN with 12 X on cation sites and 12 Hf on cation sites, in a cell of 48 formula units, stress-free: the element X changes", "AlN with 12 Mg on cation sites and 12 Hf on cation sites, in a cell of 48 formula units, stress-free: the dopants' arrangement changes"], "method": "Plane-wave PAW DFT in our DFT code, with static nuclei, in a neutral periodic cell of 48 formula units, Al24Mg12Hf12N48. Structures were searched with the learned potential PET-MAD, which also proposed the steps, and relaxed on r²SCAN+rVV10's forces at the k-point (¼, ¼, ¼). Values in r²SCAN, PBEsol and LDA are each relaxed again in that functional, on its own lattice, and HSE06's are single points on the r²SCAN+rVV10 structures. Energies, gaps and charges are taken on four k-points that include Γ, after a search for lower electronic states, which also tries spin in the main method, and in the others if the gap is narrow. A gap is between the last filled and the first empty level there, a defect's included. The smooth cutoff is centred at 570 eV, or 510 eV in HSE06. The cell's size and c/a are free, and it keeps its hexagonal shape. The cations are in one fixed quasi-random arrangement. Coordinations are Hoppe's effective ones, with their weighted bond lengths. The dopants' and vacancies' sites aren't searched again in the reversed state, so it can differ in energy. Uniform reversal is a climbing elastic band on which the columns of atoms along c are held in step. The atoms are otherwise free. A barrier is its top over the starting state. That top wasn't tested for a second unstable direction, so a lower way may lie beside it. The polarisation is half the charge that a reversal moves along c, by Berry phases. Those phases, and the images' and the reversed state's energies, are at (¼, ¼, ¼). The steepest slope is the field along c at which the band's own path would run downhill throughout. Nothing is relaxed in a field, so it only estimates the intrinsic coercive field. Real films switch by nuclei and moving walls, at lower fields. The free path holds no atoms, and its barrier depends on the cell's size. It was searched with PET-MAD, on which its way between the saddles rests. The other methods have only the saddle that is highest in the main one.", "known_errors": ["The checks against measurements give mean differences, for r²SCAN+rVV10 unless another method is named. Our marks were set beforehand. A value's is in brackets, and changes between compositions or stresses have to be within 50% of their size, with 80% going the right way.", "The polarisation, against the remanent one of AlScN, AlBN, AlYN, AlGdN, GaScN and ZnMgO films: 7% off on 15 values (mark 10%); the changes are 37% off; 6 of 6 go the right way. This met our marks.", "The steepest slope of a uniform reversal's energy against its polarisation, in stress-free cells, against alloy films' coercive fields: 4.0 times as large on 9 values (mark 50%). This missed our marks. In clamped AlScN it's 6 times. Films switch by nuclei and moving walls.", "That slope's relative changes, against those of coercive fields: the changes are 39% off; 12 of 14 go the right way. This met our marks.", "Barriers have no measured values. Other dopants weren't checked, nor the effects of vacancies.", "VASP's r²SCAN+rVV10 differs by 1% on 6 barriers (of 228 meV per formula unit on average).", "In undoped crystals, on 24 barriers (of 409 meV per formula unit on average), the differences from the RPA are 3% for r²SCAN+rVV10, 4% for r²SCAN, 8% for PBEsol, 4% for LDA and 2% for HSE06.", "The free path is searched twice, the second time harder, and the lower sound one is kept. ", "Our DFT code warns that the Berry phases' mesh is coarse, but 2×2×4 k-points changed 7 polarisations by 0.2% at most.", "Another quasi-random arrangement of the dopants changed 12 uniform barriers by 4% on average, and 19 meV per formula unit at most."], "starting_state": {"r²SCAN+rVV10": {"a_A": 3.319, "c_A": 4.993, "c_over_a": 1.504, "mean_u": 0.3999, "least_and_most_buckling_of_a_column_A": [0.32, 0.64], "volume_per_cation_site_A3": 23.81, "by_element": {"Al": {"coordination": 3.9, "bond_A": 1.905, "bader_charge_e": 2.49}, "Mg": {"coordination": 3.9, "bond_A": 2.076, "bader_charge_e": 1.7}, "Hf": {"coordination": 4.0, "bond_A": 2.052, "bader_charge_e": 2.33}, "N": {"coordination": 3.8, "bond_A": 1.97, "bader_charge_e": -2.25}}}, "gap_eV": {"r²SCAN+rVV10": 2.34, "HSE06": 3.08}}, "uniform_reversal": {"by the layered hexagonal structure": {"motion": "Each buckled layer flattens, and buckles the other way.", "barrier_meV_per_formula_unit": {"r²SCAN+rVV10": 37.3, "r²SCAN": 45.6, "PBEsol": 19.6, "HSE06": 38.0}, "polarisation_uC_per_cm2": {"r²SCAN+rVV10": 101.1, "r²SCAN": 102.6, "PBEsol": 98.0, "LDA": 96.8}, "steepest_slope_as_a_field_there_and_back_MV_per_cm": {"r²SCAN+rVV10": [6.7, 7.5], "r²SCAN": [7.6, 8.4], "PBEsol": [4.3, 5.0], "LDA": [3.6, 4.5]}, "reversed_state's_energy_meV_per_formula_unit": {"r²SCAN+rVV10": -4.8, "r²SCAN": -4.7, "PBEsol": -5.3, "LDA": -5.5}, "r²SCAN+rVV10": {"anions'_mean_travel_against_the_cations_A": 0.999, "effective_charge_of_an_anion_over_that_travel_e": -3.01, "images": {"charge_switched_uC_per_cm2": [0.0, 8.1, 18.0, 30.2, 45.7, 61.7, 102.4, 141.0, 157.1, 172.5, 184.9, 194.5, 202.1], "energy_meV_per_formula_unit": [0.0, 3.6, 12.9, 24.5, 34.1, 37.0, 29.4, 35.9, 32.8, 22.2, 9.2, -0.8, -4.8], "largest_force_left_eV_per_A": 0.05}}, "top": {"r²SCAN+rVV10": {"a_A": 3.444, "c_A": 4.469, "c_over_a": 1.297, "mean_u": 0.4628, "least_and_most_buckling_of_a_column_A": [0.09, 0.21], "volume_per_cation_site_A3": 22.95, "by_element": {"Al": {"coordination": 4.0, "bond_A": 1.94, "bader_charge_e": 2.5}, "Mg": {"coordination": 4.4, "bond_A": 2.108, "bader_charge_e": 1.7}, "Hf": {"coordination": 4.5, "bond_A": 2.083, "bader_charge_e": 2.34}, "N": {"coordination": 4.1, "bond_A": 2.006, "bader_charge_e": -2.26}}}, "gap_eV": {"r²SCAN+rVV10": 1.61, "HSE06": 2.32}}}}, "lowest_free_path_found": {"search": "PET-MAD relaxed 10 paths, towards 1 reversed state. The one that was kept, by its r²SCAN+rVV10 top, began as the route by the layered hexagonal structure, taken as a moving front. It has 5 high summits in PET-MAD, of which r²SCAN+rVV10 refined 3.", "barrier_meV_per_formula_unit": {"r²SCAN+rVV10": 28.8, "r²SCAN": 38.9, "HSE06": 28.7}, "r²SCAN+rVV10": {"barrier_eV_per_cell": 1.38, "barrier_over_the_lowest_uniform_one": 0.77, "columns_at_the_top": {"under a fifth of the way": 1, "on their way": 23, "over four fifths of the way": 0}}, "top": {"r²SCAN+rVV10": {"a_A": 3.428, "c_A": 4.537, "c_over_a": 1.324, "mean_u": 0.4682, "least_and_most_buckling_of_a_column_A": [-0.23, 0.37], "volume_per_cation_site_A3": 23.09, "by_element": {"Al": {"coordination": 4.0, "bond_A": 1.925, "bader_charge_e": 2.5}, "Mg": {"coordination": 4.4, "bond_A": 2.116, "bader_charge_e": 1.7}, "Hf": {"coordination": 4.5, "bond_A": 2.087, "bader_charge_e": 2.34}, "N": {"coordination": 4.0, "bond_A": 1.997, "bader_charge_e": -2.26}}}, "gap_eV": {"r²SCAN+rVV10": 1.6, "HSE06": 2.33}}}, "changes": {"from": "AlN, stress-free", "the barrier to uniform reversal by the layered hexagonal structure, in meV per formula unit": {"r²SCAN+rVV10": -188.9, "r²SCAN": -189.2, "PBEsol": -174.9, "HSE06": -185.6, "methods_agree_on_the_sign": "yes"}, "the barrier on the lowest free path found, in meV per formula unit": {"r²SCAN+rVV10": -66.2, "r²SCAN": -52.5, "HSE06": -63.3, "methods_agree_on_the_sign": "yes among these, but there is no value in PBEsol and LDA"}, "the polarisation that reverses by the layered hexagonal structure, in μC/cm²": {"r²SCAN+rVV10": -33.9, "r²SCAN": -32.1, "PBEsol": -35.8, "LDA": -39.2, "methods_agree_on_the_sign": "yes"}}, "r²SCAN+rVV10_structure_at_the_top_by_the_layered_hexagonal_structure": {"cell_A": [[10.333, 0.0, 0.0], [0.0, 11.931, 0.0], [0.0, 0.0, 8.938]], "fractional_positions": {"Al": "0.9950 0.0079 0.0082; 0.1620 0.2419 0.0002; 0.9968 0.0088 0.4653; 0.1594 0.2505 0.4722; 0.0033 0.1706 0.7307; 0.1618 0.4040 0.7403; 0.9946 0.6644 0.2422; 0.9953 0.4945 0.4958; 0.9926 0.6605 0.7280; 0.3364 0.1716 0.2490; 0.5011 0.4107 0.2339; 0.5062 0.2493 0.5044; 0.5026 0.9270 0.2375; 0.5016 0.9401 0.7371; 0.8385 0.2430 0.9702; 0.6719 0.0009 0.4843; 0.8359 0.2436 0.5015; 0.6728 0.1665 0.7431; 0.8310 0.4101 0.7354; 0.6648 0.4920 0.9672; 0.8357 0.9138 0.2435; 0.6702 0.4943 0.5056; 0.8327 0.7457 0.4864; 0.6828 0.6587 0.7476", "Mg": "0.0004 0.1671 0.2372; 0.1644 0.4091 0.2249; 0.1699 0.9345 0.2335; 0.1662 0.9374 0.7335; 0.3320 0.0112 0.9823; 0.3366 0.0096 0.4838; 0.3238 0.1699 0.7176; 0.5024 0.4192 0.7339; 0.3306 0.4897 0.9807; 0.3253 0.6586 0.7385; 0.6763 0.9967 0.9856; 0.8392 0.7562 0.9828", "Hf": "0.9967 0.4959 0.9720; 0.1543 0.7634 0.9749; 0.1564 0.7581 0.4909; 0.4951 0.2515 0.9614; 0.5047 0.7568 0.9648; 0.3316 0.6628 0.2216; 0.3276 0.4854 0.4861; 0.5104 0.7524 0.4975; 0.6661 0.1617 0.2269; 0.8288 0.4120 0.2376; 0.6749 0.6621 0.2205; 0.8406 0.9210 0.7279", "N": "0.9829 0.9990 0.2303; 0.1747 0.2404 0.2251; 0.9920 0.1717 0.4706; 0.1483 0.4164 0.4624; 0.9934 0.0166 0.6961; 0.1500 0.2554 0.7000; 0.9993 0.1665 0.9595; 0.1582 0.4019 0.9644; 0.9898 0.5092 0.2122; 0.1532 0.7390 0.2149; 0.9875 0.6565 0.4705; 0.1529 0.9220 0.4639; 0.9940 0.4952 0.7189; 0.1495 0.7458 0.7185; 0.9960 0.6642 0.9545; 0.1505 0.9307 0.9737; 0.3547 0.0127 0.2238; 0.4984 0.2536 0.2125; 0.3387 0.1923 0.4669; 0.5163 0.4117 0.4627; 0.3446 0.9990 0.7123; 0.5191 0.2468 0.7192; 0.3212 0.1815 0.9624; 0.5079 0.4216 0.9675; 0.3446 0.4949 0.2217; 0.5063 0.7585 0.2126; 0.3341 0.6671 0.4645; 0.5182 0.9173 0.4686; 0.3172 0.4892 0.7119; 0.5215 0.7423 0.7230; 0.3299 0.6738 0.9754; 0.5057 0.9207 0.9587; 0.6716 0.9873 0.2267; 0.8319 0.2489 0.2034; 0.6729 0.1672 0.4658; 0.8310 0.4117 0.4751; 0.6668 0.0095 0.7055; 0.8322 0.2505 0.7233; 0.6776 0.1672 0.9664; 0.8235 0.4073 0.9615; 0.6576 0.4913 0.2073; 0.8433 0.7516 0.2264; 0.6764 0.6544 0.4618; 0.8299 0.9088 0.4697; 0.6815 0.5030 0.7216; 0.8341 0.7385 0.7061; 0.6745 0.6547 0.9706; 0.8484 0.9216 0.9619"}}, "notes_on_the_results": {"doubts": ["In PBEsol and LDA no saddle was found near the free path's top, so it has no value there."]}, "run_times": ["one route's r²SCAN+rVV10 relaxations and elastic bands in our DFT code, with starts and steps from PET-MAD (96 atoms): 1,191 s on 8 vCPUs (AMD EPYC).", "a search for paths with PET-MAD, and its r²SCAN+rVV10 saddles in our DFT code, 2 runs (96 atoms): 3,386 to 5,691 s each on 16 vCPUs (AMD EPYC).", "r²SCAN+rVV10 single points in our DFT code, with a search for lower electronic states and Bader charges (96 atoms): 493 s on 16 vCPUs (AMD EPYC).", "the phases, bands and saddle relaxed again in r²SCAN, in our DFT code, with steps from PET-MAD (96 atoms): 952 s on 8 vCPUs (AMD EPYC).", "r²SCAN single points in our DFT code, with a search for lower electronic states (96 atoms): 366 s on 16 vCPUs (AMD EPYC).", "the phases, bands and saddle relaxed again in PBEsol, in our DFT code, with steps from PET-MAD (96 atoms): 974 s on 8 vCPUs (AMD EPYC).", "PBEsol single points in our DFT code, with a search for lower electronic states (96 atoms): 89 s on 16 vCPUs (Intel Xeon).", "the phases, bands and saddle relaxed again in LDA, in our DFT code, with steps from PET-MAD (96 atoms): 811 s on 8 vCPUs (AMD EPYC).", "LDA single points in our DFT code, with a search for lower electronic states (96 atoms): 55 s on 16 vCPUs (AMD EPYC).", "HSE06 single points in our DFT code, with a search for lower electronic states (96 atoms): 40 s on one H200.", "r²SCAN+rVV10 single points in our DFT code, with a search for lower electronic states and Berry phases (96 atoms): 396 s on 16 vCPUs (AMD EPYC).", "r²SCAN single points in our DFT code, with a search for lower electronic states and Berry phases (96 atoms): 328 s on 16 vCPUs (Intel Xeon).", "PBEsol single points in our DFT code, with a search for lower electronic states and Berry phases (96 atoms): 119 s on 16 vCPUs (AMD EPYC).", "LDA single points in our DFT code, with a search for lower electronic states and Berry phases (96 atoms): 92 s on 16 vCPUs (AMD EPYC)."]}